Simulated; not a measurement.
{"formula": "Ba4Sr8Ca", "space_group": "R-3m", "property": "surface energy and work function", "of": {"face": "(0 0 0 1)", "termination": "half a plane of Ca, with Sr at 1.35 Å beneath it as cut"}, "method": {"name": "r²SCAN on a slab", "program": "dft", "known_error": "In our r²SCAN tests, work functions were 0.2 eV too low on average and up to 0.7 (37 faces of 16 crystals), and five elements' mean surface energies within 21% of measurement; compounds' are untested."}, "notes": ["The surface stress is rough: in our test on one face of a metal, it went from 0.8 to 1.9 N/m with the mesh and the thickness.", "The cut leaves half of one plane on each side, and a face that ends in a whole plane can have very different values.", "The cut breaks 9.8 Sr–Ca (4.09 to 4.18 Å), 7.4 Sr–Sr (4.79 Å) and 4.9 Ba–Sr (4.09 Å) bonds per nm², for the two new faces together.", "The slab is bare and stoichiometric. A learned potential (PET-OMat) chose its cut and starting positions, from which r²SCAN relaxed it. A reconstruction may have been missed, and no other thickness was tried."], "structure": {"cell": {"a": 6.863, "c": 54.643}, "sites": [["Ba", "6c", 0, 0, 0.1529], ["Ba", "6c", 0, 0, 0.3835], ["Sr", "6c", 0, 0, 0.0749], ["Sr", "6c", 0, 0, 0.2318], ["Sr", "6c", 0, 0, 0.3087], ["Sr", "6c", 0, 0, 0.4609], ["Ca", "3a", 0, 0, 0]], "relaxed_in": "r²SCAN", "starting_structure": "a calculated one from the Alexandria database", "slab": {"atoms": 26, "thickness_A": 18.2, "surface_cell": {"a": 6.86, "b": 11.89, "gamma": 90.0}}}, "values": {"surface_energy_J_per_m2": 0.46, "work_function_eV": 2.65, "tensile_surface_stress_averaged_over_directions_N_per_m": 0.0, "outer_atoms_move_out_from_slab_middle_A": {"Ca": -0.55}}, "ground_state": {"method": "r²SCAN", "program": "dft", "energy_above_hull_meV_per_atom": 27, "magnetic_order": "none"}, "notes_on_the_results": {"notes": ["Another cut of this face gives 0.43 J/m²."]}, "run_times": {"this_property": ["The learned potential PET-OMat, first guess at the structure, which DFT may not use (13 atoms): 8 s on 4 vCPUs (AMD EPYC).", "The learned potential PET-OMat, screening and relaxations of candidate slabs, 3 runs (at most 112 atoms): from 22 s (1 face) to 3.5 min (17 faces) on 16 vCPUs, summing to 4.7 min.", "r²SCAN relaxation in a fixed cell, 4 runs (cell with vacuum, 5 steps): from 11 s (13 atoms, 36 k-points) to 3.0 min (39 atoms, 12 k-points) on 16 vCPUs, summing to 6.8 min.", "r²SCAN single point, 7 runs: from 37 s (26 atoms, 24 k-points, cell with vacuum) to 3.8 min (26 atoms, 160 k-points) on 16 vCPUs, summing to 13 min.", "r²SCAN single point (13 atoms, 64 k-points, cell with vacuum): 66 s on 4 vCPUs (Intel Xeon).", "Together these used 6.6 vCPU-hours.", "These runs were for 4 cuts of its faces together."]}}